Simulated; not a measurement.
{"formula": "Ga3AlSb4", "space_group": "P-43m", "property": "point defect", "of": {"defect": "Sb on Al's site"}, "method": {"name": "r²SCAN+rVV10 supercell at one k-point, searched from several starting structures in PBEsol, corrected for its size, and set against HSE06's band edges", "program": "VASP 6.6.1, with our DFT code for the band edges and the permittivity, and pydefect 0.10.1 for the correction", "known_error": "This sort of defect wasn't checked systematically, but donors' levels deeper than 0.1 eV were 0.4 eV from measured ones on average, and anion vacancies' 0.6 eV; formation energies were 0.5 eV off for Schottky and Frenkel pairs, nearly all in halides, and a like calculation of neutral oxygen vacancies was 0.8 eV off."}, "notes": ["Charges from +2 to −2 were calculated, in a supercell of 48 atoms whose images lie 10.6 Å apart. There, at one mean-value k-point, away from Γ, VASP relaxed 17 defect structures with PBEsol, and then, with r²SCAN+rVV10, the best at each charge that the defect held. A relaxation stops, often at its first step in the second functional, once it is predicted to gain under 4 meV more in the first or 8 meV in the second, and that gain is counted. One that runs out of steps may have up to 50 meV left. The size correction (after Kumagai and Oba) uses a static permittivity of 14.8.", "The remaining notes are on the crystal's structure and ground state.", "Without spin–orbit coupling, a narrow gap in r²SCAN+rVV10 of a compound of Sb, Te, Hg or Tl can be too wide as well as too narrow.", "With spin–orbit coupling a gap in r²SCAN+rVV10 is usually too narrow, so it needn't be nearer the real one than the gap without."], "caution": "Some of these results are doubtful; see the notes after them.", "values": {"host_band_gap_eV": 1.06, "stable_charges": [2, 1, 0], "transition_levels": [{"charges": "+2/+1", "above_valence_band_eV": 0.41, "below_conduction_band_eV": 0.65}, {"charges": "+1/0", "above_valence_band_eV": 0.75, "below_conduction_band_eV": 0.31}], "formation_energy_with_fermi_level_at_valence_band_top_eV": {"+2": 0.64, "+1": 1.06, "0": 1.8, "-1": 3.31, "-2": 4.22}, "formation_energy_with_fermi_level_in_mid_gap_eV": 1.59, "growth_for_these_energies": {"favours_the_defect": "most", "chemical_potentials_from_elements_at_0_K_eV": {"Sb": 0.0, "Al": -0.47}, "in_equilibrium_with": ["elemental Sb", "solid GaSb from the Materials Project"]}, "opposite_growth": {"chemical_potentials_from_elements_at_0_K_eV": {"Sb": -0.41, "Al": -0.06}, "in_equilibrium_with": ["elemental Ga", "solid AlSb from the Materials Project"], "adds_to_formation_energy_eV": 0.83}, "unpaired_electrons": {"+2": 0, "+1": 1, "0": 0}, "capture_of_a_carrier": {"charge_before": 2, "captures": "electron", "zero_phonon_line_eV": 0.65, "relaxation_energy_eV": 0.08, "mean_phonon_energy_meV": null, "huang_rhys_factor": null, "classical_barrier_to_nonradiative_capture_eV": null, "emission_peak_if_radiative_eV": 0.57, "emission_width_at_300_K_eV": 0.15}}, "structure": {"cell": {"a": 6.119}, "sites": [["Ga", "3c", 0, 0.5, 0.5], ["Al", "1a", 0, 0, 0], ["Sb", "4e", 0.2507, 0.2507, 0.2507]], "relaxed_in": "r²SCAN+rVV10", "starting_structure": "an ordered model of a disordered alloy, made by putting other elements into a structure from the Materials Project or the Crystallography Open Database and relaxing it with the learned potential PET-OMat"}, "ground_state": {"method": "r²SCAN+rVV10", "program": "our DFT code", "energy_above_hull_meV_per_atom": 2, "magnetic_order": "none"}, "notes_on_the_results": {"notes": ["Aligned by the mean electrostatic potential, HSE06's valence-band top lies 0.15 eV below r²SCAN+rVV10's, and its conduction-band bottom 0.20 eV above r²SCAN+rVV10's, whose gap is 0.71 eV with the supercell's settings. These values leave out spin–orbit coupling, which narrows the ground state's gap by 0.22 eV. Unless it is said below, a deep level stays put while those edges move, so its depth changes by that edge's shift.", "No negative state was found to be stable in the gap (though the crossing (0/−2) lies only 0.14 eV inside the conduction band).", "At a charge of +2, it has 4 Sb at 2.83 Å, where Al had 4 Sb at 2.66 Å. At a charge of +1, with one unpaired electron and 76% of the atoms' spin on five Sb, it has 4 Sb at 2.88 Å, where Al had 4 Sb at 2.66 Å. At a charge of 0, it has 4 Sb at 2.93 Å, where Al had 4 Sb at 2.66 Å.", "At a charge of −2 it or the atoms near it can rearrange, but the best such structure that was found misses being stable by 0.29 eV where it comes nearest: it has 1 Ga at 2.67 Å and 2 Sb at 2.85 to 2.87 Å, where Al had 4 Sb at 2.66 Å, and lies 0.8 Å off the site, and one Sb atom has moved 1.2 Å away from the defect's site.", "These energies put the crystal 2 meV per atom above its competing phases of other formulas, which is within the functional's error, so it is taken as level with them, which narrows the chemical potentials' range or fixes them.", "At a charge of +2 the defect can capture an electron from the conduction-band bottom, which frees 0.65 eV. The atoms then move, by 1.8 amu^½ Å in mass-weighted distance, and give 0.08 eV to phonons, so the emission peaks at 0.57 eV. They relax too little within the cell for the phonons' energy to be told from noise, but by a classical estimate the band is 0.15 eV wide at half its height at 300 K. As it came, that energy is 19 meV, for a Huang–Rhys factor of 4.4, which is only for information. The two states' parabolas cross 0.97 eV up, which is the classical barrier to capture without light. Any error in HSE06's gap passes into these energies. With so little relaxation the barrier can't be told from noise either. In our tests in GaN, this method's emission peaks were 0.15 to 0.9 eV too low.", "At a charge of −1, where it isn't stable, the last carriers may be the band's own, which only so small a cell holds near the defect. Only the nearest neighbours are listed, so longer bonds may be left out."]}, "run_times": {"this_property": ["Our DFT code, r²SCAN single point, 2 runs (8 atoms): 6 s (54 k-points) and 10 s (256 k-points) on 4 vCPUs (AMD EPYC).", "Our DFT code, r²SCAN single point with band energies, 3 runs (8 atoms, 5×5×5 k-mesh): from 6 s (bands at 4 k-points) to 12 s (bands at 36 k-points) on 4 vCPUs (AMD EPYC), summing to 27 s.", "Our DFT code, HSE06 single point with band energies (8 atoms, 5×5×5 k-mesh, bands at 2 k-points): 44 s on 16 vCPUs (AMD EPYC).", "Our DFT code, r²SCAN DFPT Γ-point phonons, permittivity and Born charges with their ground state (8 atoms, 256 k-points, 256-point k-mesh for the density and further k-points of its own for the field's response): 49 s on 16 vCPUs (AMD EPYC).", "pydefect, finite-size charge corrections, 18 runs: 2 to 3 s each on 4 vCPUs, summing to 39 s.", "Its runs, timed or not, include those on the perfect crystal, and any on an element, but not those behind its hull of competing phases."]}}